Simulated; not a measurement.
{"formula": "GdYbAg2", "space_group": "Fm-3m", "property": "orbital make-up of the electronic states", "method": {"name": "r²SCAN, with Löwdin's projections of the states", "program": "our DFT code", "known_error": "In our tests on 61 crystals, our DFT code and VASP agreed within 0.05 eV on a centre and 1 point on a share nine times in ten, but another choice of orbitals often changes a share by 10 to 60% of itself, and typically moves a centre by 0.1 eV, or by 0.3 for an early metal's d and 0.7 for a metal's p."}, "notes": ["Our DFT code projects the states on free atoms' orbitals, made orthogonal by Löwdin's method, and our own script averages over energy, so counts and shares are approximate.", "A shell's centre is the mean energy of the middle 80% of its filled states, over all its element's atoms, and its marks are the means around their 10% and 90% points. Its count includes its share of the bonds, so a formally empty shell has one too.", "r²SCAN puts Gd's filled 4f states about 3 eV too high, and its empty ones too low.", "Energies are from the Fermi level, and states are counted down to −12 eV, or −17 for Gd 5d and Yb 5d. A shell may have gaps between its marks, so its centre is a mean and needn't be a level. Weight in a distant band can pull a mark far out, and the centre too.", "Densities of states are of both spins, and are converged to about 5%, except beside narrow peaks and in dips. Those at the Fermi level are averaged over about 0.1 eV, so beside a steep edge they take in its tail.", "The rest of the states lies in shells that aren't named, such as most elements' outer s, or in no orbital, as between the atoms. Most metals' empty p shells aren't projected on, so their neighbours' counts and shares take in part of that weight.", "The d shells of Gd and Yb are wide enough to take in part of the neighbours' states, so their weight in the filled states and at the Fermi level can be too high.", "These states are calculated without spin–orbit coupling, which would split Gd 4f and Yb 4f.", "The remaining notes are on the crystal's structure and ground state.", "r²SCAN binds trivalent Yb too weakly, by about 0.6 eV for each Yb atom beyond its usual error, and divalent YbCl₂ by 0.4, in our tests against measurement. It also puts Yb's filled 4f levels too high, which narrows the gap of a compound of divalent Yb or closes it.", "r²SCAN can choose the wrong magnetic order in a metal."], "caution": "The crystal's structure or ground state is in some doubt; see the notes after the results.", "values": {"filled_shells": {"Gd 5d": {"electrons_per_atom": 2.2, "centre_eV": -1.85, "lower_mark_eV": -5.3, "upper_mark_eV": -0.2}, "Gd 4f": {"electrons_per_atom": 7.0, "centre_eV": -5.91, "lower_mark_eV": -6.0, "upper_mark_eV": -5.7}, "Yb 5d": {"electrons_per_atom": 1.9, "centre_eV": -2.3, "lower_mark_eV": -5.3, "upper_mark_eV": -0.3}, "Yb 4f": {"electrons_per_atom": 13.7, "centre_eV": -0.36, "lower_mark_eV": -0.4, "upper_mark_eV": -0.2}, "Ag 4d": {"electrons_per_atom": 9.7, "centre_eV": -5.17, "lower_mark_eV": -5.5, "upper_mark_eV": -4.7}}, "states_at_the_fermi_level_per_eV_per_atom": 0.98, "mean_states_per_eV_per_atom_in_ranges_from_the_fermi_level": {"−1.5 to 0 eV": 2.77, "−0.3 to 0 eV": 3.04, "0 to 0.3 eV": 0.8, "0 to 1.5 eV": 1.86}, "shares_at_the_fermi_level_percent": {"Yb 4f": 37, "Gd 5d": 23, "Yb 5d": 18, "Ag 4d": 3, "Gd 4f": 1, "the rest": 17}, "states_at_the_fermi_level_per_eV_per_atom_of_its_element": {"Gd 5d": 0.92, "Gd 4f": 0.057, "Yb 5d": 0.71, "Yb 4f": 1.44, "Ag 4d": 0.055}}, "structure": {"cell": {"a": 7.268}, "sites": [["Gd", "4a", 0, 0, 0], ["Yb", "4b", 0.5, 0.5, 0.5], ["Ag", "8c", 0.25, 0.25, 0.25]], "relaxed_in": "r²SCAN", "starting_structure": "a calculated one from the Alexandria database"}, "ground_state": {"method": "r²SCAN", "program": "our DFT code", "energy_above_hull_meV_per_atom": 0, "magnetic_order": "antiferromagnetic"}, "notes_on_the_results": {"notes": ["Within 1.5 eV of the Fermi level the density of states, per eV and atom and averaged over about 0.1 eV, is highest (14.08) at −0.35 eV. It stays above half of that from −0.47 to −0.23 eV. Within 1.5 eV of the Fermi level it is lowest (0.19) at the lower end of that range.", "The remaining notes are on the crystal's structure and ground state.", "In its magnetic order, a distortion strains the crystal by up to 0.5%, which is averaged out in the structure that is given.", "Spin–orbit coupling takes the ground state's density of states at the Fermi level from 0.98 to 1.44 per eV per atom. So large a change may come from a sharp peak, and is then unreliable."]}, "run_times": {"this_property": ["Our DFT code, r²SCAN single point with density of states (8 atoms, 245 k-points, 1,521-point k-mesh for the density of states, spin-polarised): 78 s on 16 vCPUs (Intel Xeon)."]}}